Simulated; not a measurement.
{"formula": "Ti6MnFe", "space_group": "I4/mmm", "property": "Bader charges", "method": {"name": "r²SCAN, with Bader's analysis of the density", "program": "our DFT code", "known_error": "In our tests on over 100 crystals, our DFT code's and VASP's mean charges of an element differed by 0.01 e in the median, and by about 0.3 e at most, in perchlorates, where our DFT code's match a calculation with all the electrons."}, "notes": ["Sites are numbered by element in the order of the structure's list, and are given only where an element's atoms differ by 0.05 e or more.", "A Bader charge is not an oxidation state: in a salt it's usually smaller, and in an alloy it also counts how the atoms share the space.", "Our own script averages the atoms' charges, and gives any maximum of the density on a bond between two like atoms of a non-metal or metalloid to those atoms.", "Electrons between the atoms, as in an electride, count as an atom's unless the density has a maximum there.", "The remaining notes are on the crystal's structure and ground state.", "r²SCAN puts the magnetic metals Cr, Fe and Co too low in energy beside many of their compounds, so one that has been made can seem unstable, most of all where that element is among its competing phases.", "r²SCAN can give a metal moments that are too large, or that the real one lacks, and can choose the wrong order."], "values": {"mean_charges_e": {"Ti": 0.53, "Mn": -1.45, "Fe": -1.74}, "charges_of_unlike_sites_e": {"Ti1": 0.0, "Ti2": 0.8}, "mean_basin_volumes_Å3": {"Ti": 14.1, "Mn": 17.9, "Fe": 18.7}}, "structure": {"cell": {"a": 4.229, "c": 13.537}, "sites": [["Ti", "4e", 0, 0, 0.2481], ["Ti", "8g", 0, 0.5, 0.1061], ["Mn", "2a", 0, 0, 0], ["Fe", "2b", 0, 0, 0.5]], "relaxed_in": "r²SCAN", "starting_structure": "a calculated one from the Alexandria database"}, "ground_state": {"method": "r²SCAN", "program": "our DFT code", "energy_above_hull_meV_per_atom": 51, "magnetic_order": "antiferromagnetic"}, "run_times": {"this_property": ["Our DFT code, r²SCAN single point with Bader charges (16 atoms, 432 k-points, spin-polarised): 4.1 min on 16 vCPUs (AMD EPYC)."]}}